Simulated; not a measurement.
{"formula": "PtSe2", "space_group": "R-3m", "property": "infrared spectrum", "method": {"name": "r²SCAN+rVV10, from the harmonic vibrations at Γ and the Born charges, with the response to a field in r²SCAN", "program": "dft", "known_error": "In our tests of r²SCAN on 200 measured infrared and Raman lines of 41 crystals, half of the frequencies were within 1.6% and nine in ten within 7%, soft ones worst, but no intensity was compared with a measurement."}, "notes": ["By symmetry, the optical modes are A1g + Eg, seen in Raman spectra alone; and A2u + Eu, seen in infrared spectra alone.", "The lines are at their harmonic, transverse frequencies. Stability away from Γ wasn't calculated. Intensities are areas, averaged over directions and for a mole of the formula as it's written. A relative one has the largest as 100, and is null where symmetry forbids the line. Brackets give the direction of the field that is absorbed. Only the main shares of the kinetic energy are given. A line with no motion named may still stretch bonds.", "The values leave out spin–orbit coupling."], "caution": "The crystal's structure or ground state is in some doubt; see the notes after the results.", "structure": {"cell": {"a": 3.692, "c": 17.276}, "sites": [["Pt", "3a", 0, 0, 0], ["Se", "6c", 0, 0, 0.2568]], "relaxed_in": "r²SCAN+rVV10", "starting_structure": "a calculated one from the Open Quantum Materials Database"}, "values": {"infrared_active_lines": 2, "strongest_line_cm-1": 222, "its_intensity_km_per_mol": 136, "total_intensity_km_per_mol": 136, "highest_polar_longitudinal_frequency_cm-1": 231, "lines": [{"frequency_cm-1": 178, "symmetry": "Eg", "relative_intensity": null, "raman_active": true, "kinetic_energy": "Se 100%"}, {"frequency_cm-1": 210, "symmetry": "A1g", "relative_intensity": null, "raman_active": true, "kinetic_energy": "Se 100%"}, {"frequency_cm-1": 222, "symmetry": "Eu (⊥ c)", "relative_intensity": 100, "raman_active": false, "kinetic_energy": "Se 55%, Pt 45%", "motion": "stretches Pt–Se"}, {"frequency_cm-1": 231, "symmetry": "A2u (∥ c)", "relative_intensity": 0, "raman_active": false, "kinetic_energy": "Se 55%, Pt 45%"}]}, "ground_state": {"method": "r²SCAN+rVV10", "program": "dft", "energy_above_hull_meV_per_atom": 10, "magnetic_order": "none"}, "notes_on_the_results": {"notes": ["The Born charges, as means over directions and each element's atoms, are 1.64 for Pt and −0.82 for Se.", "The remaining notes are on the crystal's structure and ground state.", "The crystal lies 10 meV per atom above another structure of this formula, a measured one (COD 1539198) in space group P-3m1.", "In r²SCAN+rVV10, a gap as narrow as this crystal's is often half the real one, or less."]}, "run_times": {"this_property": ["r²SCAN+rVV10 finite-difference Γ-point phonons with their ground state (3 atoms, 338 k-points): 10 s on 16 vCPUs (AMD EPYC).", "r²SCAN DFPT permittivity and Born charges with their ground state (3 atoms, 338 k-points, 1,728-point k-mesh for the density and further k-points of its own for the field's response): 81 s on 4 vCPUs (AMD EPYC).", "Together these used 8.1 vCPU-minutes."]}}